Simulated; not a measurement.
{"film": "amorphous Ga–Zn oxide (Ga:Zn = 1:2)", "defect": "one added H", "method": "Plane-wave PAW DFT in VASP 6.6.1, with the potentials In_d, Ga_d_GW, Zn, O and H, at 450 eV, in a periodic amorphous cell of about 72 metal atoms, made self-consistent at the one k-point (¼, ¼, ¼). Each run begins with a rough one in PBEsol, which in a charged cell gives a BRMIX warning, as it starts from neutral atoms. Every run is a single point at a structure that r²SCAN relaxed in our DFT code, in a cell that a learned potential had quenched. A defect's structure is a minimum from a search about one site. It needn't be the lowest there, nor its charge the stable one. The cell has one defect for about 100 O, and a uniform background cancels any charge. Its O are matched to the perfect film's by the least movement, which also names any vacant site, and a distance from the defect is from the nearest of that site and its H. r²SCAN and LAK are meta-GGAs, and HSE06 is a screened hybrid. A shift is a core electron's binding energy, as XPS sees it, less its element's mean in the perfect cell. An initial-state shift has no hole, and is that of the depth of r²SCAN's 1s level, for the metals too. A shift with the hole comes from the cost in total energy of taking an electron from one atom's O 1s, In 3d, Ga 2p or Zn 2p shell and out of the cell, while the valence electrons relax, without spin, and the atoms and the other core electrons are held. That cost less the 1s level's depth is set against its mean over eight O, or two atoms of that metal, drawn at random from the perfect cell, and the difference is added to the initial-state shift. A defect's cell is aligned with the perfect one on the levels of the half of the atoms that lie furthest from the defect. The atoms described are any hydroxyl's O, the nearest metal to any H on metal and, where electrons are trapped, the nearby metal or pair of metals whose spheres gain most s electrons in r²SCAN. Beside an H, those must also match the metals that hold the electrons in our DFT code. If that leaves no O or no metal, the most changed one is added, which is that within 4 Å whose 1s level the defect moves most, up or down. In, Ga and Zn count as bonded to O within 2.65, 2.35 and 2.5 Å, and to H within 2.45, 2.2 and 2.25, and H to O within 1.3.", "film's_making": "The film is modelled by 7 cubic, periodic and stoichiometric cells of 156 atoms, with no surface and no hydrogen of their own. A learned potential cooled each from a melt, at 30 K/ps from 1,900 to 700 K, at no pressure. Most compositions were cooled more slowly, but those like this one then tend to crystallise. 1 more of this film's cells was dropped for beginning to crystallise. r²SCAN relaxed the cells to zero pressure, though a cube keeps a shear stress of about 1 GPa, and aged them: it put a vacancy (neutral, and +2) or a proton at each O, or a hydride beside each metal atom, relaxed, undid that and relaxed again, and kept any form that was over 0.04 eV lower with no O–O or metal–metal bond. A wider search can still find lower ones. A sputtered or ALD film isn't made so, and its structure may differ.", "known_errors": "An initial-state shift can have the wrong sign beside a defect: in our first 450 or so defects, r²SCAN's hole added 0.4 to 1.0 eV at a hydroxyl, and took 0.3 to 1.0 eV from a metal with trapped electrons, 0.2 ± 0.1 from a hydride's metal and 0.1 ± 0.2 from an O beside a vacancy. Beside a charged defect that was alone, with no free carriers, the shifts would be roughly 0.2 eV higher for each positive charge and lower for each negative one, which can be 100% of them, and that isn't added. The few drawn atoms leave the zero of the shifts with a hole unsure by about 0.04 eV, or 8% of a shift of 0.5 eV. In five defects' cells, a cutoff of 600 eV or four k-points moved r²SCAN's shifts by at most 0.01 eV, or 2% of their mean size. Between gases, such shifts were within about 5% of those of PySCF with all electrons, though each metal had only two or three gases. No larger cell was tried, and no second code has repeated a film.", "lab_check": "Against hydroxyls' measured O 1s shifts in eight crystalline hydroxides and oxyhydroxides, r²SCAN's were 14% (0.16 eV) off on average, mostly too small, which passes our bar of 25%. LAK's and HSE06's were 12% off. In amorphous InGaZnO₄, ZnGa₂O₄ and ZnAl₂O₄, seven separations of O 1s from a metal's line, less the same in that metal's own oxide, were 92% (0.23 eV) off in r²SCAN, which misses that bar, though the sources themselves scatter by 0.1 to 0.3 eV. The shifts of metal–metal bonds in GaSe and InSe had the right sign and were 33% too small, but are too few for a test. No shift at a vacancy or a hydride was checked.", "series": "XPS shifts: added H atoms in amorphous Ga–Zn oxide (Ga:Zn = 1:2)", "cell": {"name": "cell 7, site 122", "atoms_with_no_defect": "Ga24 Zn48 O84", "side_Å": 12.62, "film's_density_g/cm³": 5.14}, "charge": "−1", "hydrogen_is": "a hydroxyl", "atoms_within_4_Å_of_the_defect_or_described_below,_by_their_numbers_in_this_cell,_xyz_in_Å": "H 156: 0.00 0.00 0.00; O 109: 0.52 -0.25 0.78; O 142: -0.43 1.49 -1.45; O 78: -2.35 -0.29 0.26; Ga 11: 1.18 1.21 1.78; Zn 37: -1.50 -1.61 1.36; Ga 18: 1.45 1.68 -1.47; Zn 43: -1.93 -0.65 -1.72; Zn 24: 1.48 -2.04 0.88; O 105: -0.34 -1.83 -2.06; O 122: 1.94 2.17 0.30; O 82: -0.23 -2.97 0.75; Ga 20: -1.44 2.90 -0.61; O 151: 2.71 0.42 -1.92; O 94: -0.16 1.71 2.95; Ga 9: -0.20 -3.35 -1.04; O 77: 2.38 0.33 2.82; O 99: -1.08 -1.51 3.29; O 79: 3.25 -1.92 0.19; Ga 13: 3.58 -1.08 -1.38", "about_this_form": ["A wider search in r²SCAN has since found a lower form at this site and charge.", "Its H is bonded as at charge +1, and metals nearby trap the two further electrons. Except in Ga-rich films with no In, such forms nearly always lie over their site's form at +1 in HSE06, even with the Fermi level at the conduction edge."], "atoms": [{"line": "O 1s of atom 109", "is": "a hydroxyl's O", "neighbours_(and_how_many_O_each_metal_has)": "Ga at 1.89 Å (4 O), Zn at 2.03 Å (4 O); H at 0.969 Å", "from_the_defect_Å": 0.97, "in_the_perfect_film": "Ga at 1.83 Å (4 O), Zn at 1.95 Å (4 O), Zn at 1.99 Å (4 O)", "moved_from_there_Å": 0.13, "initial-state_shift_in_r²SCAN_eV": 0.62, "of_which_the_change_from_the_perfect_film_eV": 1.11, "shift_with_the_hole_eV": {"r²SCAN": 1.43, "LAK": 1.58, "HSE06": 1.44}}, {"line": "Zn 2p of atom 43", "is": "a metal with a share of the trapped electrons", "neighbours": "O at 2.01 and 2.05 Å; nearest metal Zn at 2.43 Å", "from_the_defect_Å": 2.66, "in_the_perfect_film": "O at 1.94, 1.98, 1.99 and 2.02 Å; nearest metal Zn at 2.71 Å", "moved_from_there_Å": 1.46, "s_electrons_gained_in_r²SCAN": 0.16, "initial-state_shift_in_r²SCAN_eV": 0.52, "of_which_the_change_from_the_perfect_film_eV": 0.45, "shift_with_the_hole_eV": {"r²SCAN": -0.2, "LAK": -0.22, "HSE06": -0.3}}], "other_atoms_within_4_Å": {"columns": "the atom (and its neighbours), its distance from the defect in Å, its initial-state shift in r²SCAN, and the change in that from the perfect film, in eV", "rows": ["O 142 (Ga2Zn, was Ga2Zn2) 2.12 0.70 -0.53", "O 78 (GaZn2) 2.39 -0.26 -0.05", "Ga 11 (4 O) 2.45 0.20 0.25", "Zn 37 (4 O) 2.59 -0.50 -0.05", "Ga 18 (4 O) 2.66 0.33 -0.12", "Zn 24 (4 O) 2.67 -0.10 0.30", "O 105 (GaZn2) 2.77 -0.30 -0.16", "O 122 (Ga2Zn2) 2.93 0.51 0.01", "O 82 (GaZn2) 3.08 -0.45 0.07", "Ga 20 (4 O) 3.30 0.36 -0.21", "O 151 (Ga2Zn) 3.34 -0.19 -0.05", "O 94 (GaZn2) 3.41 -0.13 -0.12", "Ga 9 (4 O) 3.51 -0.46 0.02", "O 77 (GaZn2) 3.71 -0.51 0.04", "O 99 (Zn4) 3.77 -0.13 -0.05", "O 79 (GaZn2) 3.78 -0.15 0.15", "Ga 13 (4 O) 3.98 -0.35 -0.04"]}, "initial-state_shifts_in_r²SCAN_of_the_cell's_83_O_other_than_a_hydroxyl's": {"mean_change_from_the_perfect_film_of_the_10_within_4_Å_eV": -0.07, "greatest_eV": {"here": 0.76, "at_the_same_sites_in_the_perfect_film": 1.23}, "number_over_+0.8_eV": {"here": 0, "at_the_same_sites_in_the_perfect_film": 1}}, "rough_addition_to_the_shifts_beside_the_defect_if_it_were_alone,_with_no_background_or_free_carriers,_as_a_point_charge_in_the_film's_calculated_static_permittivity_eV": -0.25, "mean_seconds_for_one_hole_on_16_vCPUs,_with_the_last_two_starting_from_r²SCAN's_orbitals": {"the start in PBEsol": 152, "r²SCAN": 216, "LAK": 224, "HSE06": 1834}, "run_times": ["r²SCAN ground state, with core levels and field gradients, in VASP, 2 runs (156 to 157 atoms): 388 to 470 s each on 16 vCPUs (AMD EPYC).", "single points with a core hole in r²SCAN, then LAK, then HSE06, in VASP, 2 runs (157 atoms): 2,139 to 2,716 s each on 16 vCPUs (AMD EPYC, Intel Xeon).", "LAK ground state, with core levels and field gradients, in VASP (157 atoms): 518 s on 16 vCPUs (Intel Xeon).", "HSE06 ground state, with core levels and field gradients, in VASP (157 atoms): 3,315 s on 16 vCPUs (AMD EPYC)."]}